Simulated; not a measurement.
{"formula": "ZnIn2Se4", "space_group": "P-42m", "property": "spin–orbit splittings at the band edges", "method": {"name": "r²SCAN with spin–orbit coupling", "program": "dft", "known_error": "In our tests on 11 semiconductors with no atom heavier than tellurium, r²SCAN's split-off energies were typically 5% under the measured ones (in Carrier and Wei, arXiv:cond-mat/0403409), while its gaps are usually too narrow, and its spin splittings have had only one test against measurement (Sakano et al., arXiv:1205.3005)."}, "notes": ["The bands, and so the gap, were made self-consistent with spin–orbit coupling, with no atom moved.", "The remaining notes are on the crystal's structure and ground state.", "The gap in r²SCAN+rVV10 is typically 20 to 30% too narrow, by our tests."], "values": {"r²SCAN_gap_without_the_coupling_eV": 1.43, "r²SCAN_gap_with_the_coupling_eV": 1.31, "valence_top_at": "Γ", "conduction_bottom_at": "Γ", "valence_split_off_energy_eV": 0.37, "valence_spin_splitting_meV": 0, "valence_spin_splitting_coefficient_α_eV_Å": 0.05, "conduction_spin_splitting_meV": 0, "conduction_spin_splitting_coefficient_α_eV_Å": 0.05}, "measured": ["Measured on ZnIn2Se4 (thiogallate, I-4): band gap 1.74 eV (300 K, indirect, optical).", "Measured on ZnIn2Se4 (phase not stated): band gap 1.82 eV (single crystal, photoelectric measurements).", "Measured on ZnIn2Se4 (defect chalcopyrite, I-4): band gap 1.82 eV (photoelectric)."], "structure": {"cell": {"a": 5.76, "c": 5.657}, "sites": [["Zn", "1a", 0, 0, 0], ["In", "2f", 0.5, 0, 0.5], ["Se", "4n", 0.2632, 0.2632, 0.2155]], "relaxed_in": "r²SCAN+rVV10", "starting_structure": "a calculated one from the Alexandria database"}, "ground_state": {"method": "r²SCAN+rVV10", "program": "dft", "energy_above_hull_meV_per_atom": 0, "magnetic_order": "none"}, "notes_on_the_results": {"notes": ["Without the coupling, the valence edge at Γ has three levels within 224 meV. With it, the second pair of levels there lies 112 meV lower than the first, and the third 473 meV lower. That fits one threefold level which the crystal field has split, with a split-off energy of 366 meV, though the levels' orbitals weren't examined.", "Without the coupling, the conduction edge isn't a threefold level that lies clear of the other bands, so it gets no split-off energy.", "Spins at the valence edge: the band's two branches lie within 1 meV of each other. Near Γ they part by 2αk, with a linear coefficient α of 0.05 eV Å across [0 0 1] and next to nothing along it. The two branches carry next to no spin.", "Spins at the conduction edge: the band's two branches lie within 1 meV of each other. Near Γ they part by 2αk, with a linear coefficient α of 0.05 eV Å across [0 0 1] and next to nothing along it. The spins turn the opposite way to k as k goes round the point, in Dresselhaus's pattern. Their component along any one axis makes up at most 50% of their squared length, with each direction of k weighted by its splitting squared. Rashba's pattern makes up 0% of the spins' squared length, with the same weights."]}, "run_times": {"this_property": ["r²SCAN single point, 2 runs (7 atoms): 10 s (48 k-points) and 14 s (200 k-points) on 4 vCPUs (AMD EPYC).", "r²SCAN single point with band energies, 2 runs (7 atoms, 48 k-points): 10 s (bands at 3 k-points) and 22 s (bands at 54 k-points) on 4 vCPUs (AMD EPYC).", "r²SCAN+SOC single point with band energies (7 atoms, 48 k-points, with a search for the band edges over many further k-points): 24 s on 16 vCPUs (AMD EPYC).", "Together these used 10 vCPU-minutes."]}}